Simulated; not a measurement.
{"property": "migration barrier of a dopant or an impurity", "host": "HfZrO4", "host_structure": "ordered ferroelectric", "guest": "In", "defect": "interstitial In", "charge": 3, "unpaired_electrons": 0, "choice_of_charge": "A rough first look in r²SCAN tried the charges +3 and +1. This one was taken as the lowest of those over part of the gap. It needn't be the stable one at a given Fermi level.", "definition": "The highest point of the lowest path that was found on which the guest can travel without end in at least one direction, counted from the defect's lowest form (a form is a relaxed local minimum), at a fixed charge and spin. As for diffusion in equilibrium, the path needn't pass through that form, though a guest that starts there has to get out of it first. The guest may take a host atom's site while that atom stays beside it (within 3.3 Å for the lowest form, unless the path has a lower one, and about 4.7 Å on the way, or 0.3 Å more in the larger cell). It leaves out the energy to form the defect, and any trapping at others.", "method": "Plane-wave PAW DFT in our DFT code, on the host's r²SCAN lattice, with the supercell fixed and all atoms free. Forms were relaxed from many starts and joined by climbing-image elastic bands, in r²SCAN at 420 eV, in 96 sites with one mean-value k-point. The search then went on from its low forms and hops in 240 sites with the Γ point. In all it took 178 relaxations and 140 bands in r²SCAN. r²SCAN's barrier is from single points on the deciding structures, at 520 eV with one mean-value k-point. HSE06's adds to each of those the change from r²SCAN to HSE06 in the 96-site cell, where both relaxed the forms and the bands. HSE06 had no search of its own. The barrier has no spin polarisation. Single points at 420 eV, with the searches' k-points, then tested the lowest form and the highest saddle against r²SCAN's triplet and, if that lay under 2.5 eV above, against a start with opposite spins. Warnings about magnetism can come from those. A charged cell has a uniform background, and no correction, which would nearly cancel in a barrier. There is no zero-point, thermal, spin–orbit or added dispersion term.", "known_errors": "Against measured barriers of interstitials, r²SCAN missed 13 in covalent semiconductors, mostly silicon, by 0.11 eV on average (at worst 0.75 too low); 5 of H, Li and He in TiO₂, SnO₂ and In₂O₃ by 0.42 eV on average (at worst 1.15 too low); and 10 loosely measured ones, most in nitrides, by 0.43 eV on average (at worst 1.15 too low). HSE06 did about as well. None was of a halogen or in HfO₂, ZrO₂ or Al₂O₃, and a measured barrier can include trapping or be along a harder direction. The search can miss a lower form or path. A second one, with other random starts and twice the effort, moved 3 of 97 barriers by over 0.1 eV. VASP, on the same structures, came within 0.02 eV of 18 r²SCAN barriers of closed-shell defects in hosts with a gap, on average, and 0.11 at worst.", "doubts": ["Some of these results are doubtful; see the notes after them."], "migration_barrier_eV": {"r2SCAN": 2.2, "HSE06": 2.29}, "r2SCAN_barrier_is_for_travel": "along [1 0 0]", "directions": {"about": "These are r²SCAN's as relaxed, and those by extent count from form A. Directions and planes are in the conventional cell, and stand for their equivalents, which together may span more dimensions than one path does. All but the lowest had a lighter search, and so are upper bounds.", "r2SCAN_barriers_by_extent_of_travel_eV": {"along [1 0 0]": 2.2, "within the (0 1 0) plane": 2.41, "in all three dimensions": 2.8}}, "path": {"about": "Structures and energies here are r²SCAN's as relaxed, before the final single points, and energies count from form A. A letter stands for all of a form's copies by symmetry, and a hop may be taken either way. Up to five of the lowest forms are listed, with those on the path. Other atoms than those named may lie well off their sites.", "forms": {"A": {"r2SCAN_energy_eV": 0.0, "is": "In between the sites. Nearest to the guest are 6 O at 2.01 to 2.17 Å."}, "B": {"r2SCAN_energy_eV": 0.11, "is": "In between the sites. Nearest to the guest are 6 O at 2.01 to 2.18 Å."}, "C": {"r2SCAN_energy_eV": 0.57, "is": "In 0.7 Å from a site of Hf, with a displaced Hf atom 2.7 Å from it. Nearest to the guest are 6 O at 2.01 to 2.35 Å."}, "D": {"r2SCAN_energy_eV": 0.75, "is": "In 0.5 Å from a site of Hf, with a displaced Hf atom 2.8 Å from it. Nearest to the guest are 4 O at 1.99 to 2.20 Å."}, "E": {"r2SCAN_energy_eV": 0.77, "is": "In 0.7 Å from a site of Zr, with a displaced Zr atom 2.8 Å from it. Nearest to the guest are 5 O at 2.01 to 2.26 Å."}}, "hops": [{"hop": 1, "between": ["B", "A"], "largest_moves": "In by 3.0 Å", "r2SCAN_energies_along_it_eV": [0.11, 0.27, 1.13, 1.92, 2.2, 1.8, 0.74, 0.25, 0.0], "is_the_highest": true}, {"hop": 2, "between": ["B", "A"], "largest_moves": "In by 3.0 Å", "r2SCAN_energies_along_it_eV": [0.11, 0.47, 1.57, 2.08, 1.88, 1.4, 0.58, 0.08, 0.0]}], "a_sequence_of_hops_that_repeats": [1, 2], "at_the_highest_saddle": "Nearest to the guest are 6 O at 1.98 to 2.41 Å."}, "r2SCAN_as_relaxed_by_sites_in_the_supercell_eV": {"96": 1.8, "240": 2.2, "96, for the larger cell's form and saddle": 1.79}, "structures": {"about": "The cells are the host's r²SCAN ones. The atoms are those within 4.5 Å of the guest, in Å from it, as r²SCAN relaxed them. The saddle needn't lie beside the lowest form.", "space_group": "Pc (7)", "conventional_cell_ang": [[5.079, 0.0, 0.0], [0.0, 5.051, 0.0], [-0.016, 0.0, 5.266]], "supercell_ang": [[10.173, -10.103, -5.266], [-10.173, -10.103, 5.266], [-5.046, -10.103, -10.531]], "lowest_form": ["In 0.00 0.00 0.00", "O -1.10 1.04 -1.32", "O 0.87 -1.36 1.29", "O 1.49 1.48 0.14", "O -1.57 -1.30 0.56", "O 0.96 -1.34 -1.39", "O -0.88 1.38 1.43", "Hf -0.21 -0.19 2.75", "Hf -0.29 2.79 -0.38", "Zr 2.75 0.02 -0.68", "Hf -0.18 -2.82 -0.29", "O -1.53 -1.44 -2.01", "O 1.63 0.83 -2.42", "Zr -2.96 -0.24 -0.72", "Hf -0.21 -0.18 -3.06", "O 1.57 0.83 2.92", "O 3.53 -1.27 0.71", "O -3.52 1.48 0.22", "Zr 2.26 2.52 2.01", "O 1.59 -3.61 0.27", "O -1.01 -3.63 1.42", "O 1.03 3.54 -1.70", "Zr 2.33 -2.62 2.08", "O -1.53 -1.61 3.43", "O 1.00 3.87 0.93", "O 1.04 -1.50 3.80", "Zr -2.82 2.45 2.01", "O -1.55 3.88 0.78", "O -0.97 1.48 -3.87", "Zr -2.81 -2.57 1.96", "O -1.52 3.56 -1.92", "O 3.94 1.34 1.22", "O 3.59 -1.48 -1.95", "O -4.09 -1.19 0.91", "O -3.58 0.79 -2.45", "O -1.06 0.86 4.20"], "highest_saddle": ["In 0.00 0.00 0.00", "O -0.58 -1.73 0.76", "O 0.62 1.69 -0.85", "O 0.37 0.80 1.94", "O -0.25 -1.14 -1.95", "O 2.06 -1.05 -0.22", "O -1.91 1.34 0.60", "Zr 1.55 0.07 -2.11", "Hf -1.81 -0.31 1.90", "O -2.83 -1.20 0.02", "O -2.23 0.86 -1.98", "Zr 1.10 2.64 1.24", "Hf -1.52 -2.62 -1.01", "Hf -1.51 2.57 -1.16", "Zr 1.18 -2.78 1.28", "O 2.90 1.55 0.61", "O -0.44 -1.31 3.12", "O 0.29 0.92 -3.38", "O 0.32 -3.58 -0.57", "O 2.22 -1.49 2.54", "Hf 3.53 -0.14 1.52", "O -0.23 3.86 0.13", "Hf -1.51 -0.18 -3.67", "Zr 1.04 -0.15 3.92", "O 3.36 0.87 -2.12", "O 2.45 -1.49 -2.93", "O -2.72 -1.60 -2.64", "O -2.38 0.87 3.38", "Zr -4.05 -0.22 -1.41", "O -0.25 3.53 -2.53", "O -2.95 -1.71 2.74", "O 2.85 0.87 3.25", "O -2.39 -3.68 0.61", "O -0.23 3.49 2.80"]}, "notes_on_the_results": {"doubts": ["r²SCAN's barrier changed by +0.40 eV from the smaller supercell to the larger, so it may not be converged in the cell's size."]}, "warnings_in_any_run_including_those_set_aside": {"cutoff_below_recommended": "The cutoff of 420 eV is below the recommended 500 eV.", "changed_orbitals": "An atom's p, d or f electrons moved to other orbitals or atoms between two SCF runs.", "neb_end_point": "The first end point is at least 0.583 eV higher than another geometry on the same side of the energy maximum, so the barrier from this end point is underestimated.", "lost_moment": "An atom or the cell lost its initial magnetic moment."}, "run_times": ["a first look at one charge, with several r²SCAN relaxations side by side, in our DFT code (97 atoms): 286 s on 16 vCPUs (AMD EPYC).", "a stretch of the search, which is many r²SCAN relaxations and elastic bands, in our DFT code, 6 runs (97 to 241 atoms): 2,743 to 6,622 s each on 16 vCPUs (AMD EPYC).", "r²SCAN single point, in our DFT code, 2 runs (97 atoms): 25 to 30 s each on 16 vCPUs (AMD EPYC).", "r²SCAN single point, at the higher cutoff and on the finer mesh, in our DFT code, 4 runs (241 atoms): 90 to 107 s each on 16 vCPUs (AMD EPYC).", "relaxations in r²SCAN and then in HSE06, in our DFT code, 2 runs (97 atoms): 134 to 137 s each on 16 vCPUs (AMD EPYC).", "elastic bands in r²SCAN and then in HSE06, with their ends' relaxations, in our DFT code, 2 runs (97 atoms): 836 to 841 s each on 16 vCPUs (AMD EPYC).", "HSE06 single point, in our DFT code (97 atoms): 84 s on 16 vCPUs (AMD EPYC).", "r²SCAN single points that test a closed shell against spin-polarised states, in our DFT code, 3 runs (97 to 241 atoms): 74 to 197 s each on 16 vCPUs (AMD EPYC)."]}